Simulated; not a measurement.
{"property": "formation energy and charge levels of a defect in a 2D semiconductor or insulator", "host": "monolayer MoSe₂ (2H)", "formula": "MoSe2", "defect": "an adatom of Os", "symbol": "Os_ad", "series": ["Adatoms on monolayer MoSe₂, with what is put in changing", "Monolayers with Os as an adatom, with the host changing"], "method": "Plane-wave PAW DFT in our DFT code, on a free-standing monolayer that repeats only in its plane, with no symmetry and no vibrations. r²SCAN+rVV10 made 126 rough relaxations in a cell of 48 sites at one k-point, from different sites, remade bonds, random moves and net spins, and from the lowest neutral shapes among 120 relaxations in a learned potential. The search had no starts from the learned potential PET-MAD. In 3,051 other cases its starts gave a neutral form over 0.1 eV (4% of a typical gap) below the other first starts' in 1.0%, and such a form of another defect in 2.4%. That test covered only neutral states. r²SCAN+rVV10 relaxed the lowest few at each charge in the main cell of 108 sites at Γ, and HSE06, which has no dispersion here, relaxed the lowest few of those, and each charge's shape at the next. r²SCAN+rVV10 also tried HSE06's lowest. rev-vdW-DF2 relaxed only r²SCAN+rVV10's lowest, or failing that HSE06's. Each of these three functionals has its own lattice, which is held. Forces were brought under 0.025 eV/Å. The charges from −2 to +2 were tried. The screened hybrid is a single point on HSE06's structure. It is r²SCAN with a share of exact exchange that follows the sheet's calculated screening, from 6% at short range to 100% at long range. Spin–orbit coupling is only in the values that name it, which are single points with any moment along the normal. Each listed charge's lowest state in the main cell was tested by our DFT code's search for lower electronic states. A charged cell is corrected to a lone defect by our own form of the dielectric-slab correction (after Komsa and others, Phys. Rev. X 4, 031044), with r²SCAN+rVV10's static polarisabilities and the far atoms' potentials.", "lab_check_and_known_error": "This kind missed its lab check for levels, sites and ionisation energies, and passed it for the type of doping. The levels were measured by tunnelling in Mo and W dichalcogenides on substrates, while these sheets are free, and are themselves uncertain by 0.1 to 0.35 eV. With spin–orbit shifts added, HSE06's one-electron levels missed 21 measured depths by 0.30 eV on average (14% of the gap, against a mark of 10%), mostly by being shallower, and ordered 87% of clearly different pairs rightly. Its charge transition levels missed 12 by 0.29 eV (15%), the screened hybrid's by 0.27 (14%), and both ordered only 55% rightly. HSE06 had the measured type of doping in 24 of 26 cases, and the site, shape or spin in 10 of 14, some of them measured on thicker crystals, and two hosts' ionisation energies missed by 3% on average. Before doubtful measurements were set aside those were 25 of 29, 10 of 15 and, for three hosts, 6%. No formation energy was checked against a measurement. In r²SCAN+rVV10, and mostly in Mo and W dichalcogenides, a cell about twice as large moved formation energies and levels by 0.02 eV on average (under 1% of the mean energy or gap), though a shallow carrier's can move by 0.2. In that functional VASP repeated 49 formation energies to 0.02 eV on average (0.7% of their mean size), and 99 levels to under 0.01 eV (0.3% of the gap). In 59 cases from across this kind, a search with three times the starts found an HSE06 state that was over 0.1 eV lower (4% of a typical gap) at 10 of 195 charges, by up to 0.85 eV, though at none in a Mo or W dichalcogenide.", "definitions": "A defect counts as named while its guests stay near their sites and no other atom leaves its own by most of a bond. Other defects of the same atoms, such as swaps, weren't searched in full. Charge transition levels are thermodynamic, between the lowest shapes and spins found at each charge, and include the weakly screened energy of charging a sheet in vacuum. Of the band gaps, only the screened hybrid's and G₀W₀'s have that energy too, so a level just beyond another method's edge (a negative depth) can be inside a free sheet's gap. The screened hybrid's depths can be a few tenths of an eV too large, as its gap is mostly wider than G₀W₀'s and lacks spin–orbit coupling. A substrate or a dielectric would narrow the gap, and make donors and acceptors shallower. A carrier spreads over the cell if its mean weight on the outer half of the atoms is over 60% of that on all. A charge that is only such a carrier isn't counted, and a method that doesn't hold a charge has no value for its levels. A defect that is positive at mid-gap acts as a donor, and one that is negative as an acceptor, while a neutral one may still be a deep trap. There two charges are given where a level lies within 0.1 eV, and a neutral defect's spread carrier counts as given up. The screening length is 2π times the in-plane polarisability. One-electron levels are Kohn–Sham eigenvalues above that method's valence band, aligned by the far atoms with no charge correction. They're among the ten bands on either side of the last filled one, less those that spread over the cell. Without spin or spin–orbit coupling each holds two electrons. HSE06's solid reservoirs have r²SCAN+rVV10's cells, which are scaled to its own minimum unless they hold layers, chains or molecules. In a limit that is rich in one of the host's elements, the monolayer sets the other's, and no further compound is considered. A method in which the monolayer is unstable against its elements has no such limits. Heights count from the bent sheet, and nearest atoms are in Å from the defect's middle, with z along the normal. Moments are Hirshfeld's. A small v is a vacancy.", "notes": ["HSE06 suits metals poorly, so its formation energies that rest on metallic Os are less sure, though the levels don't rest on that. In HSE06, r²SCAN+rVV10 and rev-vdW-DF2 that metal has a cohesion of about 7.5, 8.6 and 8.7 eV an atom.", "In HSE06 and r²SCAN+rVV10 neutral Os_ad is metastable, since the same atoms are lower as another defect, which is described at the end. No barrier between them was calculated, and no other neutral value is of that form.", "Os_ad(-1) is counted, in r²SCAN+rVV10 and the runs that start from it, with another shape. There: One Os lies 1.46 Å from the sheet's middle plane, in line with a site of Mo along the normal, with 3 Mo at 2.26, 3.48 and 3.55 Å and 3 Se at 2.33 (×2) and 2.34 Å. Of the host's atoms, these have drawn apart: Mo–Se from 2.53 to 3.43 Å, Mo–Se from 2.53 to 3.52 Å and Mo–Se from 2.53 to 3.70 Å.", "In HSE06 the level to the charge +2 lies well inside the valence band, and isn't listed."], "host_values": {"lattice_constants_Å": {"HSE06": [3.281], "r²SCAN+rVV10": [3.304], "rev-vdW-DF2": [3.304]}, "bonds_in_HSE06_Å": {"Mo–Se": [2.51]}, "band_gap_eV": {"HSE06": 1.98, "screened hybrid": 2.44, "r²SCAN+rVV10": 1.57, "rev-vdW-DF2": 1.49, "r²SCAN+rVV10 with spin–orbit coupling": 1.46, "G₀W₀ from r²SCAN, on HSE06's structure": 2.18}, "valence_band_from_the_vacuum_eV": {"HSE06": -5.72, "screened hybrid": -5.99, "r²SCAN+rVV10": -5.58, "rev-vdW-DF2": -5.53, "r²SCAN+rVV10 with spin–orbit coupling": -5.48}, "static_screening_length_in_r²SCAN+rVV10_Å": 49.5, "carriers_trapped_by_the_perfect_sheet": {"about": "In the same cells and methods, the sheet with no defect was searched for a pair of holes or of electrons that traps itself, from joined atoms and broken bonds, and in HSE06 for a single carrier, from a few distortions. A positive depth means that they are lower trapped than in the band, and a negative one that the state is metastable. No barrier to trapping was calculated, and none of this was checked against a measurement.", "states": [{"carriers": "an electron", "structure_in_HSE06": "No bond is made or broken. The largest moment is 0.53 μB, on Mo.", "transition": "(0/-1)", "below_the_conduction_band_eV": {"HSE06": -0.29, "screened hybrid": -0.07}}]}, "formation_energy_eV_per_formula_unit": {"HSE06": -2.31, "r²SCAN+rVV10": -2.05, "rev-vdW-DF2": -1.85}}, "formation_energy_when_neutral_eV": {"caution": "Some of these results are doubtful; see the notes after them.", "from hcp Os": {"HSE06": 5.79, "r²SCAN+rVV10": 6.05, "rev-vdW-DF2": 5.99}, "notes_on_the_results": {"caution": ["At the charge 0 the same atoms were 1.1 eV lower as another defect, in HSE06, which isn't counted."]}}, "energy_released_as_the_free_neutral_atom_joins_the_sheet_eV": {"HSE06": 1.66, "r²SCAN+rVV10": 2.51, "rev-vdW-DF2": 2.72}, "charge_with_the_Fermi_level_at_mid_gap": {"HSE06": "0", "screened hybrid": "0", "r²SCAN+rVV10": "0", "rev-vdW-DF2": "0"}, "charges_stable_within_the_gap": {"HSE06": [1, 0, -1], "screened hybrid": [1, 0, -1]}, "charge_transition_levels": [{"transition": "(+1/0)", "caution": "Some of these results are doubtful; see the notes after them.", "from_the_vacuum_eV": {"HSE06": -5.23, "screened hybrid": -5.36, "r²SCAN+rVV10": -5.43, "rev-vdW-DF2": -5.54, "r²SCAN+rVV10 with spin–orbit coupling": -5.39}, "above_the_valence_band_eV": {"HSE06": 0.5, "screened hybrid": 0.63, "r²SCAN+rVV10": 0.15, "rev-vdW-DF2": -0.01, "r²SCAN+rVV10 with spin–orbit coupling": 0.09}, "below_the_conduction_band_eV": {"HSE06": 1.48, "screened hybrid": 1.81, "r²SCAN+rVV10": 1.42, "rev-vdW-DF2": 1.5, "r²SCAN+rVV10 with spin–orbit coupling": 1.37}, "notes_on_the_results": {"caution": ["At the charge +1 the same atoms were 0.4 eV lower as another defect, in r²SCAN+rVV10's rough search, which isn't counted. At the charge 0 the same atoms were 1.1 eV lower as another defect, in HSE06, which isn't counted."]}}, {"transition": "(0/-1)", "caution": "Some of these results are doubtful; see the notes after them.", "from_the_vacuum_eV": {"HSE06": -4.03, "screened hybrid": -4.1, "r²SCAN+rVV10": -4.34, "rev-vdW-DF2": -4.37, "r²SCAN+rVV10 with spin–orbit coupling": -4.34}, "above_the_valence_band_eV": {"HSE06": 1.7, "screened hybrid": 1.89, "r²SCAN+rVV10": 1.24, "rev-vdW-DF2": 1.16, "r²SCAN+rVV10 with spin–orbit coupling": 1.14}, "below_the_conduction_band_eV": {"HSE06": 0.28, "screened hybrid": 0.55, "r²SCAN+rVV10": 0.33, "rev-vdW-DF2": 0.33, "r²SCAN+rVV10 with spin–orbit coupling": 0.32}, "notes_on_the_results": {"caution": ["At the charge -1, r²SCAN+rVV10 has another shape or spin than HSE06, and rev-vdW-DF2 starts from that. At the charge 0 the same atoms were 1.1 eV lower as another defect, in HSE06, which isn't counted. At the charge -1 the same atoms were 1.4 eV lower as another defect, in HSE06, which isn't counted."]}}, {"transition": "(-1/-2)", "caution": "Some of these results are doubtful; see the notes after them.", "from_the_vacuum_eV": {"HSE06": -3.27, "screened hybrid": -3.41, "r²SCAN+rVV10": -3.33, "rev-vdW-DF2": -3.67, "r²SCAN+rVV10 with spin–orbit coupling": -3.33}, "above_the_valence_band_eV": {"HSE06": 2.45, "screened hybrid": 2.57, "r²SCAN+rVV10": 2.25, "rev-vdW-DF2": 1.86, "r²SCAN+rVV10 with spin–orbit coupling": 2.15}, "below_the_conduction_band_eV": {"HSE06": -0.48, "screened hybrid": -0.14, "r²SCAN+rVV10": -0.68, "rev-vdW-DF2": -0.37, "r²SCAN+rVV10 with spin–orbit coupling": -0.69}, "notes_on_the_results": {"caution": ["In HSE06 and the screened hybrid the perfect sheet's own level for trapped electrons is deeper than this one or within 0.2 eV of it, so in this step the defect holds them little better, if at all. At the charge -1, r²SCAN+rVV10 has another shape or spin than HSE06, and rev-vdW-DF2 starts from that. At the charge -1 the same atoms were 1.4 eV lower as another defect, in HSE06, which isn't counted. At the charge -2 the same atoms were 1.1 eV lower as another defect, in r²SCAN+rVV10, which isn't counted."]}}], "agreement_of_the_methods": "HSE06, r²SCAN+rVV10 and rev-vdW-DF2 agree on the sign of the formation energy from the elements, and span 0.26 eV, or 4% of the largest. HSE06, screened hybrid, r²SCAN+rVV10 and rev-vdW-DF2 agree on its charge at mid-gap. From the vacuum, the 4 functionals' (+1/0) levels span 0.31 eV, or 16% of HSE06's gap. From the vacuum, the 4 functionals' (0/-1) levels span 0.34 eV, or 17% of HSE06's gap. From the vacuum, the 4 functionals' (-1/-2) levels span 0.40 eV, or 20% of HSE06's gap.", "states": [{"charge": 1, "method": "HSE06", "net_spin_μB": 3, "structure": "One Os lies 1.34 Å beyond the sheet's outer plane of atoms, in line with a site of Mo along the normal, with 3 Se at 2.39 Å and 1 Mo at 2.98 Å.", "largest_moments_μB": ["Os 2.09", "Mo 0.22", "Se 0.09", "Se 0.09", "Se 0.09", "Mo 0.06", "Mo 0.06"], "Bader_charges_e": ["Os +0.30"], "one_electron_levels_in_the_gap_eV": {"HSE06": ["1.38: up, empty, 38% on Os, 36% on Mo, 25% on Se", "1.36: down, empty, 38% on Mo, 35% on Se, 27% on Os", "1.55 (×2): down, empty, 40% on Mo, 32% on Os, 27% on Se"], "r²SCAN+rVV10 with spin–orbit coupling": ["0.04: filled", "0.68: empty", "0.83: empty", "0.89 (×2): empty"]}, "charge_correction_eV": 0.79, "nearest_atoms": ["Os 0.00 0.00 3.03", "Se 0.00 1.98 1.70", "Se 1.72 -1.00 1.70", "Se -1.72 -1.00 1.70", "Mo 0.00 0.00 0.05"], "next_states_found": [{"higher_by_eV": {"HSE06": 0.26}, "net_spin_μB": 3, "structure": "One Os lies 1.14 Å beyond the sheet's outer plane of atoms, in line with a site of Mo along the normal, with 3 Se at 2.37 (×2) and 2.39 Å and 1 Mo at 2.71 Å."}, {"higher_by_eV": {"HSE06": 0.31}, "net_spin_μB": 1, "structure": "One Os lies 1.24 Å beyond the sheet's outer plane of atoms, in line with a site of Mo along the normal, with 3 Se at 2.36 Å and 1 Mo at 2.85 Å."}]}, {"charge": 0, "method": "HSE06", "net_spin_μB": 2, "structure": "One Os lies 1.11 Å beyond the sheet's outer plane of atoms, in line with a site of Mo along the normal, with 3 Se at 2.33 Å and 1 Mo at 2.69 Å.", "largest_moments_μB": ["Os 1.25", "Mo 0.71"], "Bader_charges_e": ["Os +0.10"], "one_electron_levels_in_the_gap_eV": {"HSE06": ["0.11: up, filled, 39% on Mo, 33% on Se, 28% on Os", "0.14 (×2): up, filled, 41% on Mo, 31% on Os, 28% on Se", "1.83: up, empty, 40% on Os, 37% on Mo, 24% on Se", "0.11 (×2): down, filled, 45% on Os, 29% on Se, 27% on Mo", "0.29: down, filled, 39% on Mo, 34% on Se, 26% on Os", "1.69 (×2): down, empty, 45% on Mo, 29% on Os, 26% on Se"], "r²SCAN+rVV10 with spin–orbit coupling": ["0.14: filled", "0.22 (×2): filled", "0.29: filled", "1.00: empty", "1.13: empty", "1.30: empty"]}, "nearest_atoms": ["Os 0.00 0.00 2.86", "Se 0.00 2.11 1.86", "Se -1.83 -1.05 1.86", "Se 1.83 -1.05 1.86", "Mo 0.00 0.00 0.16"], "next_states_found": [{"higher_by_eV": {"HSE06": 0.21}, "net_spin_μB": 0, "structure": "One Os lies 1.12 Å beyond the sheet's outer plane of atoms, in line with a site of Mo along the normal, with 3 Se at 2.33 (×2) and 2.34 Å and 1 Mo at 2.70 Å."}, {"higher_by_eV": {"HSE06": 0.37}, "net_spin_μB": 4, "structure": "One Os lies 1.45 Å beyond the sheet's outer plane of atoms, in line with a site of Mo along the normal, with 3 Se at 2.42 Å and 1 Mo at 3.09 Å."}]}, {"charge": -1, "method": "HSE06", "net_spin_μB": 1, "structure": "One Os lies 1.10 Å beyond the sheet's outer plane of atoms, in line with a site of Mo along the normal, with 3 Se at 2.30 (×2) and 2.32 Å and 1 Mo at 2.70 Å.", "largest_moments_μB": ["Os 0.70", "Mo 0.31", "Mo -0.06"], "Bader_charges_e": ["Os -0.03"], "one_electron_levels_in_the_gap_eV": {"HSE06": ["0.16: up, filled, 38% on Os, 32% on Mo, 30% on Se", "0.20: up, filled, 41% on Os, 30% on Mo, 29% on Se", "0.42: up, filled, 38% on Mo, 33% on Se, 29% on Os", "0.57: up, filled, 40% on Mo, 33% on Os, 27% on Se", "0.78: up, filled, 40% on Mo, 35% on Os, 25% on Se", "0.37: down, filled, 46% on Os, 28% on Se, 26% on Mo", "0.40: down, filled, 43% on Os, 29% on Mo, 29% on Se", "0.57: down, filled, 35% on Mo, 33% on Se, 31% on Os", "0.99: down, filled, 42% on Mo, 33% on Os, 24% on Se", "1.92: down, empty, 46% on Mo, 27% on Se, 26% on Os"], "r²SCAN+rVV10 with spin–orbit coupling": ["0.02: filled", "0.10: filled", "0.15: filled", "0.22: filled", "0.45 (×2): filled", "0.76: filled", "0.85: filled", "1.02: filled"]}, "charge_correction_eV": 0.71, "nearest_atoms": ["Os 0.00 0.00 2.83", "Se -1.78 -1.08 1.85", "Se 0.05 2.08 1.85", "Se 1.83 -1.05 1.87", "Mo -0.02 0.01 0.13"], "next_states_found": [{"higher_by_eV": {"HSE06": 0.27}, "net_spin_μB": 3, "structure": "One Os lies 1.23 Å beyond the sheet's outer plane of atoms, in line with a site of Mo along the normal, with 3 Se at 2.34 Å and 1 Mo at 2.81 Å."}]}, {"charge": -2, "method": "HSE06", "net_spin_μB": 0, "structure": "One Os lies 0.43 Å beyond the sheet's outer plane of atoms, in a hollow, with 3 Se at 2.28 Å and 3 Mo at 2.78 Å. Of the host's atoms, these have drawn together: Mo–Mo from 3.28 to 2.89 Å and Mo–Mo from 3.28 to 2.90 Å (×2). Of the host's atoms, these have drawn apart: Mo–Se from 2.51 to 3.07 Å (×5) and Mo–Se from 2.51 to 3.08 Å.", "Bader_charges_e": ["Os -0.05"], "one_electron_levels_in_the_gap_eV": {"HSE06": ["0.04: filled, 60% on Mo, 29% on Se, 12% on Os", "0.15 (×3): filled, 50% on Mo, 37% on Se, 13% on Os", "0.21: filled, 64% on Mo, 23% on Se, 13% on Os", "0.60 (×2): filled, 71% on Mo, 18% on Se, 11% on Os"], "r²SCAN+rVV10 with spin–orbit coupling": ["0.18 (×2): filled", "0.26 (×2): filled", "0.59 (×2): filled", "0.66 (×2): filled"]}, "charge_correction_eV": 2.98, "nearest_atoms": ["Os 0.00 0.00 2.17", "Se 1.97 1.14 2.25", "Se -1.97 1.14 2.25", "Se 0.00 -2.27 2.25", "Mo 1.45 -0.84 -0.05", "Mo 0.00 1.67 -0.05", "Mo -1.45 -0.84 -0.05", "Se 3.19 -1.84 1.59", "Se -3.19 -1.84 1.59", "Se 0.00 3.68 1.59"], "next_states_found": [{"higher_by_eV": {"HSE06": 0.15}, "net_spin_μB": 0, "structure": "One Os lies 1.11 Å beyond the sheet's outer plane of atoms, in line with a site of Mo along the normal, with 3 Se at 2.28 Å and 1 Mo at 2.75 Å."}]}], "lowest_neutral_shapes_of_the_search": [{"method": "r²SCAN+rVV10, roughly, in the small cell", "above_the_lowest_eV": 0.0, "net_spin_μB": 2, "structure": "One Os lies 1.08 Å beyond the sheet's outer plane of atoms, in line with a site of Mo along the normal, with 3 Se at 2.33 Å and 1 Mo at 2.69 Å."}, {"method": "r²SCAN+rVV10, roughly, in the small cell", "above_the_lowest_eV": 0.4, "net_spin_μB": 4, "structure": "One Os lies 1.41 Å beyond the sheet's outer plane of atoms, in line with a site of Mo along the normal, with 3 Se at 2.40 Å and 1 Mo at 3.05 Å."}, {"method": "r²SCAN+rVV10, roughly, in the small cell", "above_the_lowest_eV": 1.18, "net_spin_μB": 4, "structure": "One Os lies 1.72 Å beyond the sheet's outer plane of atoms, in a hollow, with 3 Se at 2.54 Å."}], "the_same_neutral_atoms_as_another_defect": {"lower_by_eV": {"HSE06": 1.11, "r²SCAN+rVV10": 1.38}, "method": "HSE06", "net_spin_μB": 0, "structure": "One Se lies 1.58 Å outwards and 0.41 Å sideways from a site of Se, with 1 Os at 2.24 Å. From it, that site's other neighbours are 3 Mo at 3.44 and 4.03 (×2) Å. One Os lies 0.23 Å inwards and 0.91 Å sideways from a site of Se, with 4 Se at 2.24, 2.56, 2.59 and 3.12 Å and 4 Mo at 2.41 (×2), 3.00 and 3.19 Å."}, "run_times": ["r²SCAN+rVV10 single point in our DFT code (48 atoms): 16 s on 4 vCPUs (AMD EPYC).", "r²SCAN+rVV10 rough relaxations of the search, up to eight in turn, in our DFT code, 26 runs (49 atoms): 93 to 4,449 s each on 4 vCPUs (AMD EPYC 9755).", "relaxations with a learned potential, and not DFT (49 atoms): 5 s on one shared H100.", "r²SCAN+rVV10 single point in our DFT code, 7 runs (108 to 109 atoms): 47 to 460 s each on 16 vCPUs (AMD EPYC, AMD EPYC 9755).", "r²SCAN+rVV10 relaxation in our DFT code, 17 runs (109 atoms): 162 to 839 s each on 16 vCPUs (AMD EPYC 9755, Intel Xeon Platinum 8488C).", "HSE06 single point in our DFT code (108 atoms): 18 s on one H200.", "HSE06 relaxation in our DFT code, 20 runs (109 atoms): 15 to 85 s each on one H100.", "r²SCAN+rVV10 search for a lower electronic state in our DFT code, 6 runs (109 atoms): 625 to 1,439 s each on 16 vCPUs (AMD EPYC 9755).", "HSE06 search for a lower electronic state in our DFT code, 6 runs (109 atoms): 43 to 126 s each on one H100.", "screened hybrid single point in our DFT code (108 atoms): 43 s on one H200.", "screened hybrid single point with a search for a lower electronic state in our DFT code, 5 runs (109 atoms): 70 to 262 s each on one H100.", "rev-vdW-DF2 single point in our DFT code (108 atoms): 30 s on 16 vCPUs (AMD EPYC).", "rev-vdW-DF2 relaxation with a search for a lower electronic state in our DFT code, 5 runs (109 atoms): 169 to 539 s each on 16 vCPUs (AMD EPYC 9755).", "r²SCAN+rVV10 spin–orbit single point in our DFT code (108 atoms): 20 s on one H200.", "r²SCAN+rVV10 spin–orbit single point with a search for a lower electronic state in our DFT code, 5 runs (109 atoms): 27 to 72 s each on one H100."]}